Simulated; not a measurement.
{"formula": "BaRh2(P2O7)2", "space_group": "P-1", "property": "electronic permittivity and Born charges", "method": {"name": "HSE06 perturbation theory, with the ions held, on the structure from r²SCAN", "program": "dft", "known_error": "In our tests of HSE06 on 19 crystals without moments, the electronic permittivity was typically 2% from the measured one, and at worst 35% too low."}, "notes": ["The indices and the reflectance, at normal incidence, hold well below the gap and above the vibrations, and the polarisability is by Clausius and Mossotti's relation. A single permittivity is a mean over directions, and the single index and the reflectance follow from the mean electronic permittivity. The principal indices are listed lowest first, and the birefringence is their spread.", "Tensors have x along a and y in the plane of a and b, and a Born tensor is that of the atom at its site's listed position, with a row for each direction of the field. An element's sites are numbered in the structure's order.", "The structure's stability wasn't tested in HSE06.", "The remaining notes are on the crystal's structure and ground state.", "In our tests on compounds of Rh, Ir, Pd, Pt or Au with oxygen or a halogen, the gap in r²SCAN was typically 30 to 50% narrower than HSE06's, which may itself be too wide."], "structure": {"cell": {"a": 6.181, "b": 6.226, "c": 7.775, "alpha": 97.14, "beta": 101.07, "gamma": 105.72}, "sites": [["Ba", "1a", 0, 0, 0], ["Rh", "2i", 0.3714, 0.6926, 0.2244], ["P", "2i", 0.18, 0.4563, 0.8012], ["P", "2i", 0.4788, 0.2486, 0.3346], ["O", "2i", 0.0658, 0.6966, 0.28], ["O", "2i", 0.2029, 0.6387, 0.9602], ["O", "2i", 0.264, 0.5918, 0.6518], ["O", "2i", 0.3076, 0.3603, 0.2383], ["O", "2i", 0.3262, 0.2988, 0.8442], ["O", "2i", 0.4329, 0.026, 0.2063], ["O", "2i", 0.454, 0.224, 0.5195]], "relaxed_in": "r²SCAN", "starting_structure": "a guess, made by putting other elements into another crystal's structure, and relaxing or resizing it with learned potentials"}, "values": {"electronic_permittivity": 3.17, "refractive_index": 1.78, "principal_refractive_indices": [1.745, 1.773, 1.822], "birefringence": 0.077, "reflectance_below_the_gap": 0.079, "electronic_polarisability_Å3_per_formula_unit": 27.8, "electronic_permittivity_tensor": [[3.22, -0.1, 0.05], [-0.1, 3.22, 0.01], [0.05, 0.01, 3.07]], "born_charges_e": [{"site": "Ba", "mean": 2.77, "tensor": [[2.86, 0.13, 0.43], [0.09, 3.12, 0.03], [0.55, 0.07, 2.33]]}, {"site": "Rh", "mean": 2.99, "tensor": [[3.07, -0.35, -0.09], [-0.19, 2.94, -0.02], [0.16, 0.03, 2.95]]}, {"site": "P1", "mean": 3.93, "tensor": [[4.72, 0.43, 0.35], [0.23, 3.4, -0.15], [-0.66, 0.6, 3.66]]}, {"site": "P2", "mean": 4.02, "tensor": [[3.14, -0.05, 0.3], [-0.57, 4.48, 0.53], [-0.81, -0.84, 4.45]]}, {"site": "O1", "mean": -1.74, "tensor": [[-3.08, -0.93, -0.5], [-0.42, -1.13, -0.1], [-0.11, -0.2, -1.01]]}, {"site": "O2", "mean": -1.72, "tensor": [[-1.27, 0.21, 0], [0.22, -1.18, -0.35], [0.2, -0.79, -2.7]]}, {"site": "O3", "mean": -1.79, "tensor": [[-1.88, -0.88, 0.35], [-0.83, -1.91, 0.49], [0.71, 0.76, -1.57]]}, {"site": "O4", "mean": -1.81, "tensor": [[-1.41, 0.56, -0.52], [0.78, -2.7, 0.36], [-0.43, 0.23, -1.33]]}, {"site": "O5", "mean": -1.74, "tensor": [[-3.06, 0.57, 0.09], [0.27, -1.27, 0.21], [0.33, 0.03, -0.9]]}, {"site": "O6", "mean": -1.85, "tensor": [[-0.96, 0.33, -0.07], [0.44, -3.17, -1.02], [-0.01, -0.3, -1.41]]}, {"site": "O7", "mean": -1.68, "tensor": [[-0.7, 0.04, -0.13], [0.05, -1.01, 0.04], [0.34, 0.45, -3.32]]}]}, "ground_state": {"method": "r²SCAN", "program": "dft", "energy_above_hull_meV_per_atom": 0, "magnetic_order": "none"}, "run_times": {"this_property": ["HSE06 single point (21 atoms, 18 k-points): 15 s on 16 vCPUs (AMD EPYC).", "HSE06 DFPT permittivity and Born charges with their ground state (21 atoms, 18 k-points, further k-points of its own for the field's response): 2.0 min on 16 vCPUs (AMD EPYC).", "Together these used 37 vCPU-minutes."]}}